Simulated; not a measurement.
{"series": "CHCHC* → CHC* + CH* on Ir(211)", "what_changes": "the layer that covers the face", "about": "These values are gathered from the members' own records, and the series may have further members that aren't given here. A pair of members is compared in the methods that have both. The methods disagree on it if two put it in opposite orders, each by more than any stated margin, and it's otherwise too close to tell if one is within that margin. Signs are counted likewise. A percentage is null where the mean size is within the margin. Agreement between methods doesn't show that they're right.", "quantities": [{"quantity": "the top above the reactants, in eV", "methods_and_checks": ["Plane-wave PAW DFT. rev-vdW-DF2 made the structures and vibrations, from starts that learned potentials proposed, and r²SCAN+rVV10, optB88-vdW and RPBE are single points on those structures. optB88-vdW is close kin to rev-vdW-DF2, so their agreement shows little. RPBE has no dispersion, so it binds large fragments too weakly, to the slab and to each other. A star marks what is adsorbed. Energies are electronic, with no zero-point energy unless they say so. PET-MAD ran with D3 dispersion. A covered cell keeps its whole layer, and no barrier to getting through that is counted. Against 15 barriers of small molecules on Ru, Rh, Ir and NiAl, derived from measurements (three are those of functionals that match molecular beams, one of them RPBE), the mean absolute error was 0.41 eV (46% of the mean size) in rev-vdW-DF2, 0.50 (55%) in r²SCAN+rVV10, 0.35 (39%) in optB88-vdW and 0.16 (18%) in RPBE. On average rev-vdW-DF2 put the 7 from the gas 0.56 eV (77%) too low, the 5 splittings on the surface 0.29 eV (31%) too low and the 3 recombinations 0.28 eV (22%) too high. In rev-vdW-DF2, 29 differences between them of over 0.2 eV (0.87 on average) were 58% off, and 86% had the right sign. So rev-vdW-DF2 missed our pass mark (0.2 eV and 25%, with differences under 50% off and 85% right in sign). RPBE met it. Trends between faces are barely tested. No measured case had a halogen, a precursor or a large ligand, or was on Mo or a silicide. That check is of clean faces. Among spectators only two values were checked, water's binding among O on Ru and CO's barrier to burning among O on Rh (with 0.44 of a layer, against the measured 0.5), and the mean absolute error was 0.18 eV (20% of the mean size) in rev-vdW-DF2, 0.33 (37%) in r²SCAN+rVV10, 0.18 (21%) in optB88-vdW and 0.27 (30%) in RPBE. These are too few for a pass."], "members": [{"member": "none", "rev-vdW-DF2": 1.4, "r²SCAN+rVV10": 1.37, "optB88-vdW": 1.43, "RPBE": 1.45}, {"member": "O*, 6 in the cell, or 5.5 a nm²", "rev-vdW-DF2": 1.45, "r²SCAN+rVV10": 1.42, "optB88-vdW": 1.49, "RPBE": 1.52}], "agreement": {"margin": 0.05, "all methods but RPBE": {"on_each_member's_sign": {"agree": 2, "disagree": 0}, "on_each_pair's_order": {"agree": 0, "disagree": 0, "too_close_to_tell": 1}}, "all methods": {"on_each_member's_sign": {"agree": 2, "disagree": 0}, "on_each_pair's_order": {"agree": 0, "disagree": 0, "too_close_to_tell": 1}}, "r²SCAN+rVV10 against rev-vdW-DF2": {"on_each_member's_sign": {"agree": 2, "disagree": 0}, "on_each_pair's_order": {"agree": 0, "disagree": 0, "too_close_to_tell": 1}, "mean_difference": -0.03, "mean_absolute_difference_as_percent_of_the_mean_size": 2.1, "mean_absolute_difference_in_changes_between_members_as_percent_of_their_mean_size": 0.0}, "optB88-vdW against rev-vdW-DF2": {"on_each_member's_sign": {"agree": 2, "disagree": 0}, "on_each_pair's_order": {"agree": 0, "disagree": 0, "too_close_to_tell": 1}, "mean_difference": 0.035, "mean_absolute_difference_as_percent_of_the_mean_size": 2.5, "mean_absolute_difference_in_changes_between_members_as_percent_of_their_mean_size": 20.0}, "RPBE against rev-vdW-DF2": {"on_each_member's_sign": {"agree": 2, "disagree": 0}, "on_each_pair's_order": {"agree": 0, "disagree": 0, "too_close_to_tell": 1}, "mean_difference": 0.06, "mean_absolute_difference_as_percent_of_the_mean_size": 4.2, "mean_absolute_difference_in_changes_between_members_as_percent_of_their_mean_size": 40.0}}}]}